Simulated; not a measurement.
{"fragment": "Si2Cl6", "formula": "Si2Cl6", "covered_by": "CO*, 8 in the cell, or 6.9 a nm²", "face": "NiSi(111)", "about": "Part of a network of reactions for the thermal atomic layer deposition of NiSi on itself. The slab was cut from the crystal at rev-vdW-DF2's lattice (a = 5.156, b = 3.364, c = 5.600 Å), and is 8.2 Å thick, with its lowest 57% of atoms held and Ni and Si outermost. In rev-vdW-DF2 it had the lowest surface energy, by only 1 to 3%, of 39 endings of 9 low-index faces that aren't polar, each in its smallest cell, at chemical potentials midway between those of the film's equilibria with its two neighbouring solids. In rev-vdW-DF2's tests of this slab with Cl, CO and an adatom, a finer k-mesh than the energies' moved an energy of adsorption by up to 0.01 eV (0.8%), a wider cell (where the site was the same) by 0.009 eV (0.7%), and more held layers by 0.03 eV (2.3%), where the percentages are of those energies' mean size.", "method": "Plane-wave PAW DFT in our DFT code. rev-vdW-DF2 made the structures and vibrations, from starts that learned potentials proposed, and r²SCAN+rVV10, optB88-vdW and RPBE are single points on those structures. optB88-vdW is close kin to rev-vdW-DF2, so their agreement shows little. RPBE has no dispersion, so it binds large fragments too weakly, to the slab and to each other. A star marks what is adsorbed. Energies are electronic, with no zero-point energy unless they say so. PET-MAD ran with D3 dispersion. The slab is Ni42Si48, with its lowest 51 atoms held, in a cell of 1.16 nm² by 27.5 Å, with a dipole correction. Its k-mesh is 2×2 shifted for structures and 3×3 shifted for energies, which are extrapolated from a Gaussian smearing of 0.2 eV. Each energy had a search for lower electronic states. rev-vdW-DF2's also tested for a magnet, and the other methods have spin only where it found one. In a bond or a structure the slab's atoms are marked (s) and the layer's (l), and z is from the slab's highest atom under the layer alone. Atoms count as bonded within 1.22 times the sum of their covalent radii plus 0.1 Å, and hollows of different stacking aren't told apart. Wavenumbers are with the slab held still, so by the reduced mass the stretch of a bond to one of its atoms is too low, by up to about half where that atom is much the lighter. The layer is held still too, so the stretch of a heavy atom's bond to one of its light atoms can be several times too low. The layer's copies are spectators, and whatever the equation names is added to them. Every structure has that same count, which stay whole on the slab but are arranged anew, and its energy is taken against the layer alone, as its own search arranged it, which needn't be the lowest way. What is added can squeeze the spectators into the rest of a small cell, which can cost more than on a wide face at this coverage. Only a metal atom that is added, bare or in a complex, may bond to spectators, and not if one of its ligands is their like. Any other bond to one counts as another species, and so as another step. Whether such a layer would form, or last at a process's temperature, isn't tested here.", "the_layer_alone_in_rev-vdW-DF2": {"copies_by_their_bonds": {"C to 1 Ni": 4, "C to 2 Si": 2, "C to 1 Ni and 3 Si; O to 1 Si": 2}, "it_rebuilds_the_face": "It moves atoms of the slab by up to about 0.9 Å."}, "known_errors": ["Against 9 binding energies of H, O and small molecules on Ru, Rh and Ir, derived from measurements, the mean absolute error was 0.33 eV (29% of the mean size) in rev-vdW-DF2, 0.49 (43%) in r²SCAN+rVV10, 0.33 (29%) in optB88-vdW and 0.29 (25%) in RPBE. In rev-vdW-DF2, all of them were too strong. RPBE's error is mostly that of NH₃ and two alkanes, which it binds too weakly or not at all. In rev-vdW-DF2, 7 differences between them of over 0.2 eV (0.61 on average) were 25% off, and 100% had the right sign. So rev-vdW-DF2 missed our pass mark (0.2 eV and 25%, with differences under 50% off and 85% right in sign). Trends between faces are barely tested. No measured case had a halogen, a precursor or a large ligand, or was on Mo or a compound.", "That check is of clean faces. Among spectators only two values were checked, water's binding among O on Ru and CO's barrier to burning among O on Rh (with 0.44 of a layer, against the measured 0.5), and the mean absolute error was 0.18 eV (20% of the mean size) in rev-vdW-DF2, 0.33 (37%) in r²SCAN+rVV10, 0.18 (21%) in optB88-vdW and 0.27 (30%) in RPBE. These are too few for a pass.", "A lower arrangement may exist. A fragment that is no step's reactant has seldom had such a start.", "Of 161 random states and tops on covered faces, a search twice as long from another seed found one lower by over 0.1 eV for 29 (18%), by 1.12 eV at most, and only a higher one for 25. It found one for 1 of the 2 that had none.", "In 14 random cases with no spin in the narrower cells, VASP's r²SCAN+rVV10 gave the saddles' heights over their two ends within 0.008 eV of this program's on average (1.0% of their mean size), and 0.04 eV at worst."], "search": "The learned potential PET-MAD relaxed 112 starts, and then 96 changes to the lowest. The starts brought the free molecule down onto the layer or into a hole in it, or took its poses from the clean face, so a lower form may lie behind a barrier. Another learned potential relaxed the lowest again. DFT relaxed 4 of the proposed structures.", "reaction": "Si2Cl6(g) → Si2Cl6*", "its_energy_eV": {"covered": {"rev-vdW-DF2": -0.57, "r²SCAN+rVV10": -0.64, "optB88-vdW": -0.81, "RPBE": 0.49, "range": "1.30 eV, 207% of their mean size (0.24 eV without RPBE)", "signs": "differ, but only by RPBE's"}, "clean": {"rev-vdW-DF2": -0.54, "r²SCAN+rVV10": -0.58, "optB88-vdW": -0.71, "RPBE": 0.39}}, "rise_from_the_clean_face_eV": {"rev-vdW-DF2": -0.03, "r²SCAN+rVV10": -0.06, "optB88-vdW": -0.1, "RPBE": 0.1, "range": "0.20 eV, of values near zero (0.07 eV without RPBE)", "signs": "differ, but only by RPBE's"}, "in_rev-vdW-DF2": {"bonded": "it lies clear of the slab", "bonded_on_the_clean_face": "no bond to the slab", "bonds_to_the_slab_Å": "none, and the nearest contact is 3.37 Å", "own_bonds_Å": {"Cl1–Si2": 2.05, "Si2–Cl3": 2.04, "Si2–Cl4": 2.05, "Si2–Si5": 2.34, "Si5–Cl6": 2.04, "Si5–Cl7": 2.04, "Si5–Cl8": 2.07}, "bader_charge_e": 0.01, "bader_charges_e": {"Cl1": -0.71, "Si2": 2.16, "Cl3": -0.71, "Cl4": -0.71, "Si5": 2.13, "Cl6": -0.71, "Cl7": -0.71, "Cl8": -0.73}, "work_function_eV": {"the_layer_alone": 5.55, "with_it": 5.27}, "wavenumbers_cm-1": "17 18 21 25 33 35 46 64 73 117 120 128 165 167 198 200 226 331 429 550 566 581 582 599", "to_the_nearest_spectators_Å": ["Cl1–O(l) 3.12", "Cl4–O(l) 3.24", "Cl4–O(l) 3.28"], "structure_Å": "Cl1 0.00 0.00 3.77; Si2 -0.56 1.72 4.73; Cl3 0.27 1.78 6.60; Cl4 0.06 3.34 3.64; Si5 -2.89 1.75 4.85; Cl6 -3.59 0.07 5.77; Cl7 -3.57 3.42 5.80; Cl8 -3.54 1.77 2.89; O(l) -0.36 -1.55 1.08; O(l) 1.34 4.90 1.10; O(l) 2.90 1.88 2.86"}, "notes_on_the_results": {"doubts": ["Si2Cl6*, with the layer, moves an atom of the slab by about 0.89 Å, so it doesn't simply lie on the face as that was cut."]}, "run_times": ["a search for a fragment's layers with the learned potential PET-MAD (132 atoms): 4,384 s on 16 vCPUs (AMD EPYC).", "anneals by molecular dynamics, and relaxations with a learned potential, and not DFT (106 atoms): 77 s on one shared H100.", "relaxations with a learned potential, and not DFT, 2 runs (106 to 114 atoms): 1 to 2 s each on one shared H100.", "rev-vdW-DF2 relaxation of a slab in our DFT code, 8 runs (106 to 114 atoms): 84 to 519 s each on 16 vCPUs (AMD EPYC, Intel Xeon).", "rev-vdW-DF2 single point on a slab in our DFT code, with a search for lower electronic states, 4 runs (106 to 114 atoms): 31 to 870 s each on 16 vCPUs (AMD EPYC, Intel Xeon).", "a search for a fragment's poses with the learned potential PET-MAD (98 atoms): 642 s on 16 vCPUs (AMD EPYC).", "a search for a fragment's poses among spectators with the learned potential PET-MAD (114 atoms): 695 s on 16 vCPUs (Intel Xeon).", "r²SCAN+rVV10 single point on a slab in our DFT code, with a search for lower electronic states, 2 runs (106 to 114 atoms): 184 to 245 s each on 16 vCPUs (AMD EPYC, Intel Xeon).", "optB88-vdW single point on a slab in our DFT code, with a search for lower electronic states, 2 runs (106 to 114 atoms): 59 to 130 s each on 16 vCPUs (AMD EPYC, Intel Xeon).", "RPBE single point on a slab in our DFT code, with a search for lower electronic states, 2 runs (106 to 114 atoms): 108 to 213 s each on 16 vCPUs (Intel Xeon).", "rev-vdW-DF2 force constants of an adsorbate by finite differences in our DFT code, 2 runs (114 atoms): 636 to 1,077 s each on 16 vCPUs (AMD EPYC, Intel Xeon)."]}